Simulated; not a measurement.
{"formula": "MnGeO3", "space_group": "Pbca", "property": "the elastic constants, and the bulk, shear and Young's moduli, in a hybrid", "method": {"name": "small strains in a hybrid, starting from the crystal as relaxed in r²SCANh", "program": "dft", "run_in": "r²SCANh", "as_run": ["The DFT code strained the relaxed crystal in r²SCANh. Its stresses aren't corrected for its coarse k-mesh, since we make no such correction for a magnetic insulator."], "in_general": "The crystal is strained slightly along each independent direction, in the hybrid that relaxed it and its own magnetic order. Each cell's atoms are relaxed on a coarse k-mesh, and r²SCAN's change of stress on a fine one corrects for that, except in a magnetic or correlated insulator, or where a strain nearly closes r²SCAN's gap. The moduli are Hill's means at 0 K. The DFT code relaxes the crystal and each strained cell's atoms, and gives the stresses. Our own scripts combine them and fit the constants."}, "notes": ["The DFT code strained the relaxed crystal in r²SCANh. Its stresses aren't corrected for its coarse k-mesh, since we make no such correction for a magnetic insulator."], "values": {"bulk_modulus_in_GPa": 103, "shear_modulus_in_GPa": 46, "Young's_modulus_in_GPa": 121}, "structure": {"cell": {"a": 5.461, "b": 19.261, "c": 9.246}, "sites": [["Mn", "8c", 0.1389, 0.1234, 0.1535], ["Mn", "8c", 0.1484, 0.1225, 0.5149], ["Ge", "8c", 0.0382, 0.7292, 0.6573], ["Ge", "8c", 0.2018, 0.0275, 0.8369], ["O", "8c", 0.0254, 0.6811, 0.1607], ["O", "8c", 0.0458, 0.6898, 0.4907], ["O", "8c", 0.11, 0.5547, 0.6875], ["O", "8c", 0.1782, 0.5687, 0.9849], ["O", "8c", 0.1795, 0.1941, 0.7227], ["O", "8c", 0.1972, 0.5627, 0.3392]], "relaxed_in": "r²SCANh", "starting_structure": "a calculated one from the Materials Project"}, "notes_on_the_results": {"notes": ["Elastic constants in GPa (atoms relaxed under strains of about 1%, x along a and y in the plane of a and b): C₁₁ = 175, C₁₂ = 79.2, C₁₃ = 64.2, C₂₂ = 180, C₂₃ = 82.9, C₃₃ = 132, C₄₄ = 49.6, C₅₅ = 48.9, C₆₆ = 48.1.", "A polycrystal, by Hill's mean: bulk modulus 103 GPa, shear modulus 46.2 GPa, Young's modulus 121 GPa, Poisson's ratio 0.30."]}, "run_times": {"this_calculation": ["r²SCANh relaxation in a fixed cell for the elastic constants, 7 runs (80 atoms, 4 k-points, spin-polarised): from 2.4 min (3 steps) to 9.8 min (6 steps) on 32 vCPUs (Intel Xeon), summing to 39 min."]}}